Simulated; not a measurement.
{"material": "amorphous SiO₂/largely crystalline HfO₂ with an oxide layer of 75% In and 25% V", "family": "dipole layers between amorphous silica and largely crystalline hafnia", "design": {"dopant": "In", "codopant": "V", "share": 25}, "added_cations_1e14_per_cm2": {"In": 5.44, "V": 1.81}, "method": "Learned potentials made this structure. NEP89 quenched the two films, and PET-MAD relaxed them, and then, with every mass set to 25 u, melted the middle of the stack at 5000 K, held it at 3200 K for 4.5 ps, cooled it to 1400 K in 9 ps and then to 100 K, and relaxed it. r²SCAN at 500 eV (PAW, Γ point, dipole correction) then relaxed it for up to 12 steps, towards 0.12 eV/Å. Atoms tagged 0 stayed where the potentials put them, and those tagged 2 moved as one body. The undoped stacks' and crystalline oxides' values were calculated beforehand in the DFT code, with the same PAW files. A threshold shift is the vacuum step of a blank, which is the same stack with a layer of HfO₂, less this stack's.", "check_against_measurements": "This method missed its check: for six elements, differences between mean shifts were 0.32 V off, where 0.25 was allowed and predicting no change gives 0.44. That supports a large change's direction, and not its size. The other quantities are unchecked. No measured shift was compared for In. No measured shift was compared for V.", "limits": "There is no silicon channel, gate metal or fixed charge, and the layer was put at the interface by hand. The potentials have no explicit long-range electrostatics. PET-MAD's energies favour large dipoles more than r²SCAN's do, so it probably exaggerates differences between layers. The slab's free faces can set its gap. The melt's height is fixed by an assumed volume for each oxide, which the added thickness mostly repeats.", "note": "This is one small glass. Its step scatters from glass to glass by 0.6 to 1.2 V, depending on the layer, so only the mean of many is a prediction. A state's shares are as the DFT code divides it among the atoms, and another division would give other shares.", "zero_of_the_shifts": "The blank only adds HfO₂ to HfO₂, which should shift nothing, yet its vacuum step lies 0.26 ± 0.05 V from that of the stack with no layer, for an unknown cause. So the zero of these shifts is unsure by about that much, and those from the blank were mostly more negative than the measured ones. This layer's mean shift is negative from the blank and positive from the stack with no layer, so the calculation doesn't show which way it moves a threshold.", "threshold_shift_of_all_cells_V": {"mean": -0.093, "standard_error": 0.066, "cells": 123, "mean_from_the_stack_with_no_layer": 0.174}, "r2SCAN": {"vacuum_step_hafnia_less_silica_eV": -2.326, "slab_gap_eV": 2.399, "highest_filled_state_shares": {"O": 0.95, "Si": 0.03, "Hf": 0.0, "In": 0.02, "V": 0.0}, "lowest_empty_state_shares": {"O": 0.29, "Si": 0.0, "Hf": 0.03, "In": 0.08, "V": 0.61}, "threshold_shift_V": 0.327, "largest_force_left_eV_per_angstrom": 0.507, "dopants": {"In": {"effective_coordination_number": 4.43, "oxygen_bond_angstrom": 2.101, "share_of_its_oxygens_on_Si": 0.42, "share_of_its_oxygens_on_Hf": 0.5}, "V": {"effective_coordination_number": 3.93, "oxygen_bond_angstrom": 1.725, "share_of_its_oxygens_on_Si": 0.12, "share_of_its_oxygens_on_Hf": 0.5}}, "Si_O_Si_bridges": 42, "oxygens_on_one_Si": 12, "O_O_bonds": 0}, "HSE06_on_that_structure": {"vacuum_step_hafnia_less_silica_eV": -2.423, "slab_gap_eV": 3.62}, "structure_from_the_learned_potentials": {"cell_angstrom": [10.5, 10.5, 29.0], "elements": "O O O O Si O O Si O O O Si O O Si O O Si O O O O O O O O O O Si O Si O Si O O Si O Si O O O O Si O Si O O Si O O Si Si Si O O Si O O O O O Si Si O Si Si O Si Si Si O O O O O O O O O O O Hf Hf O Hf Hf O O O O O O O O O O O O O Hf O Hf O Hf O O O Hf O O O O Hf O O O O O Hf O Hf O Hf Hf Hf Hf Hf Hf Hf Hf O O O Hf Hf O O Hf O O O Hf O Hf In V In In In O O O O O In O O O V O O In O O O O", "tags": "1011110101001111001100110100100110001000100101010101011100000001010010011121111122212121112221212222221212111222111122121121111121221222222211121111111111111111111111", "positions_angstrom": [[1.319, 1.907, 9.815], [8.316, 8.392, 5.306], [6.056, 5.758, 13.861], [2.961, 1.861, 11.931], [1.761, 2.71, 11.198], [7.154, 6.977, 11.674], [6.318, 6.711, 5.127], [4.018, 4.802, 10.936], [1.421, 1.264, 5.381], [4.593, 1.619, 9.9], [6.534, 1.057, 5.806], [5.37, 5.598, 5.819], [3.9, 9.562, 10.035], [4.37, 5.118, 9.397], [6.79, 0.456, 11.86], [7.174, 10.034, 13.162], [9.181, 1.003, 5.447], [1.27, 0.757, 8.678], [9.488, 1.679, 14.772], [8.184, 1.318, 11.77], [0.269, 9.429, 5.582], [5.67, 9.144, 5.614], [8.252, 8.648, 9.81], [3.077, 7.433, 8.886], [2.613, 5.385, 7.422], [4.502, 6.112, 11.747], [7.86, 4.992, 7.983], [8.038, 2.604, 7.164], [5.756, 6.762, 12.587], [3.978, 0.631, 5.582], [2.709, 4.539, 6.038], [9.087, 6.166, 9.947], [2.553, 8.691, 9.79], [3.137, 3.019, 6.335], [5.168, 0.045, 7.879], [8.206, 8.943, 8.206], [1.401, 9.717, 9.234], [0.126, 0.5, 5.965], [1.202, 4.577, 5.446], [2.591, 0.856, 7.751], [0.532, 2.816, 12.189], [9.595, 8.329, 7.628], [6.825, 8.054, 5.888], [5.134, 8.158, 13.094], [2.78, 1.459, 6.25], [4.966, 3.618, 11.514], [8.992, 4.563, 5.644], [8.52, 7.387, 10.836], [10.44, 6.802, 5.653], [2.484, 4.201, 10.945], [10.389, 5.257, 6.126], [0.663, 8.555, 12.176], [3.793, 6.082, 8.263], [0.34, 10.123, 12.267], [9.355, 3.609, 9.688], [4.479, 2.086, 11.454], [3.939, 5.173, 5.15], [8.042, 10.459, 7.641], [7.034, 8.044, 7.517], [0.086, 0.824, 7.577], [4.993, 6.322, 7.22], [9.786, 8.22, 6.012], [7.77, 4.099, 6.634], [6.348, 10.352, 10.408], [9.235, 4.966, 8.853], [5.0, 0.105, 9.484], [6.305, 4.276, 5.975], [5.329, 0.082, 6.256], [9.033, 3.293, 14.822], [7.97, 1.132, 6.529], [10.423, 5.112, 7.761], [1.862, 8.138, 11.162], [7.847, 3.453, 15.948], [6.811, 7.769, 15.651], [5.798, 7.031, 23.819], [7.461, 5.216, 18.132], [9.818, 1.826, 17.908], [10.084, 5.162, 18.178], [4.664, 0.063, 20.228], [5.34, 0.312, 15.969], [8.56, 1.779, 22.056], [1.84, 8.776, 23.445], [4.426, 0.027, 22.346], [8.587, 3.915, 13.434], [9.674, 3.529, 22.346], [6.021, 5.273, 19.749], [5.838, 5.274, 21.863], [9.826, 3.741, 20.196], [9.109, 8.738, 14.383], [7.103, 7.299, 19.494], [8.239, 7.025, 23.871], [2.988, 0.027, 23.869], [3.311, 5.278, 22.057], [4.681, 1.704, 18.131], [0.547, 7.029, 23.817], [4.72, 3.502, 20.027], [5.798, 3.527, 23.82], [0.59, 8.775, 21.86], [2.988, 3.527, 23.873], [1.839, 5.277, 23.445], [8.239, 0.026, 23.869], [7.092, 8.776, 23.446], [9.944, 6.938, 20.218], [1.84, 1.775, 23.445], [1.836, 6.967, 19.251], [0.588, 5.278, 21.859], [9.958, 10.391, 20.17], [0.746, 8.809, 19.69], [4.654, 7.007, 20.219], [3.311, 1.778, 22.056], [8.562, 8.776, 22.056], [8.559, 5.278, 22.055], [8.806, 6.846, 18.576], [7.354, 1.832, 18.175], [5.028, 3.789, 16.237], [9.714, 8.699, 18.348], [8.239, 3.528, 23.872], [5.838, 1.769, 21.863], [3.401, 6.891, 17.841], [0.588, 1.768, 21.861], [3.513, 3.534, 18.077], [7.115, 10.28, 19.573], [7.091, 1.775, 23.447], [5.658, 8.792, 19.773], [3.562, 0.068, 17.457], [0.877, 5.104, 19.821], [8.644, 3.5, 18.593], [5.824, 5.6, 15.782], [4.425, 3.528, 22.349], [5.956, 1.736, 19.771], [2.988, 7.026, 23.87], [5.839, 8.775, 21.862], [2.038, 9.841, 18.553], [9.676, 0.028, 22.344], [7.091, 5.277, 23.447], [3.311, 8.777, 22.056], [0.548, 3.529, 23.815], [4.426, 7.029, 22.346], [5.798, 0.028, 23.818], [0.547, 0.027, 23.817], [7.19, 3.512, 20.008], [8.796, 0.125, 18.532], [5.488, 1.265, 12.417], [9.676, 7.028, 22.344], [0.57, 5.645, 16.358], [1.656, 8.845, 15.283], [9.129, 3.206, 11.607], [6.234, 2.112, 16.359], [5.608, 9.337, 14.597], [1.612, 7.518, 16.43], [3.188, 9.545, 15.584], [8.204, 9.861, 16.665], [2.494, 1.862, 16.957], [4.665, 5.356, 18.258], [0.575, 1.743, 16.271], [1.305, 8.176, 13.701], [2.37, 5.076, 17.209], [10.45, 3.849, 15.522], [8.424, 8.374, 15.823], [9.246, 6.926, 16.459], [0.631, 10.109, 15.701], [9.236, 0.163, 13.345], [4.486, 8.735, 18.062], [4.326, 6.731, 16.03], [2.14, 3.698, 19.463], [9.764, 7.759, 11.845]]}, "structure_after_r2SCAN": {"cell_angstrom": [10.5, 10.5, 29.0], "elements": "O O O O Si O O Si O O O Si O O Si O O Si O O O O O O O O O O Si O Si O Si O O Si O Si O O O O Si O Si O O Si O O Si Si Si O O Si O O O O O Si Si O Si Si O Si Si Si O O O O O O O O O O O Hf Hf O Hf Hf O O O O O O O O O O O O O Hf O Hf O Hf O O O Hf O O O O Hf O O O O O Hf O Hf O Hf Hf Hf Hf Hf Hf Hf Hf O O O Hf Hf O O Hf O O O Hf O Hf In V In In In O O O O O In O O O V O O In O O O O", "tags": "1011110101001111001100110100100110001000100101010101011100000001010010011121111122212121112221212222221212111222111122121121111121221222222211121111111111111111111111", "positions_angstrom": [[1.321, 1.906, 9.808], [8.316, 8.392, 5.306], [6.296, 5.853, 13.833], [2.914, 1.879, 11.947], [1.732, 2.725, 11.182], [7.143, 6.959, 11.563], [6.318, 6.711, 5.127], [4.012, 4.794, 10.954], [1.421, 1.264, 5.381], [4.549, 1.598, 9.907], [6.534, 1.057, 5.806], [5.37, 5.598, 5.819], [3.836, 9.568, 10.016], [4.359, 5.152, 9.428], [6.698, 0.391, 11.866], [7.138, 10.022, 13.165], [9.181, 1.003, 5.447], [1.27, 0.757, 8.678], [9.544, 1.708, 14.395], [8.091, 1.258, 11.642], [0.269, 9.429, 5.582], [5.67, 9.144, 5.614], [8.26, 8.66, 9.803], [3.088, 7.459, 8.798], [2.613, 5.385, 7.422], [4.522, 6.054, 11.821], [7.86, 4.992, 7.983], [8.038, 2.604, 7.164], [5.821, 6.751, 12.542], [3.978, 0.631, 5.582], [2.709, 4.539, 6.038], [9.1, 6.139, 9.943], [2.527, 8.676, 9.708], [3.137, 3.019, 6.335], [5.168, 0.045, 7.879], [8.206, 8.943, 8.206], [1.365, 9.709, 9.202], [0.126, 0.5, 5.965], [1.202, 4.577, 5.446], [2.591, 0.856, 7.751], [0.463, 2.838, 12.121], [9.595, 8.329, 7.628], [6.825, 8.054, 5.888], [5.208, 8.151, 13.027], [2.78, 1.459, 6.25], [4.944, 3.59, 11.502], [8.992, 4.563, 5.644], [8.515, 7.374, 10.786], [10.44, 6.802, 5.653], [2.471, 4.211, 10.96], [10.389, 5.257, 6.126], [0.671, 8.507, 12.039], [3.793, 6.082, 8.263], [0.396, 10.084, 12.13], [9.402, 3.56, 9.577], [4.436, 2.066, 11.456], [3.939, 5.173, 5.15], [8.042, 10.459, 7.641], [7.034, 8.044, 7.517], [0.086, 0.824, 7.577], [4.993, 6.322, 7.22], [9.786, 8.22, 6.012], [7.77, 4.099, 6.634], [6.263, 10.278, 10.419], [9.235, 4.966, 8.853], [4.953, 0.087, 9.475], [6.305, 4.276, 5.975], [5.329, 0.082, 6.256], [9.088, 3.304, 14.498], [7.97, 1.132, 6.529], [10.423, 5.112, 7.761], [1.841, 8.032, 11.032], [7.954, 3.375, 15.693], [7.208, 7.858, 15.984], [5.718, 7.049, 23.282], [7.368, 5.284, 17.448], [9.849, 1.905, 17.504], [10.026, 5.168, 17.653], [4.592, 0.09, 19.663], [5.398, 0.187, 15.864], [8.481, 1.797, 21.52], [1.761, 8.794, 22.908], [4.347, 0.046, 21.809], [8.491, 3.949, 13.187], [9.595, 3.548, 21.809], [6.002, 5.319, 19.259], [5.759, 5.292, 21.326], [9.756, 3.763, 19.678], [9.111, 8.677, 14.075], [7.045, 7.23, 19.046], [8.16, 7.044, 23.334], [2.908, 0.045, 23.333], [3.232, 5.296, 21.521], [4.662, 1.806, 17.701], [0.468, 7.047, 23.28], [4.659, 3.544, 19.577], [5.718, 3.545, 23.284], [0.511, 8.794, 21.323], [2.909, 3.545, 23.336], [1.76, 5.295, 22.908], [8.16, 0.045, 23.332], [7.013, 8.794, 22.91], [9.819, 6.995, 19.628], [1.761, 1.793, 22.908], [1.766, 6.968, 18.792], [0.509, 5.296, 21.322], [9.882, 10.352, 19.649], [0.632, 8.802, 19.158], [4.541, 7.021, 19.635], [3.232, 1.796, 21.52], [8.483, 8.794, 21.519], [8.48, 5.296, 21.518], [8.72, 6.839, 17.933], [7.337, 1.858, 17.742], [5.101, 3.716, 15.804], [9.522, 8.768, 17.68], [8.159, 3.547, 23.336], [5.759, 1.787, 21.326], [3.455, 6.943, 17.512], [0.508, 1.786, 21.324], [3.489, 3.559, 17.544], [7.068, 10.299, 19.073], [7.012, 1.793, 22.91], [5.685, 8.82, 19.264], [3.569, 0.136, 17.186], [0.772, 5.142, 19.305], [8.637, 3.529, 18.004], [5.964, 5.532, 15.725], [4.346, 3.546, 21.812], [5.913, 1.806, 19.278], [2.909, 7.045, 23.334], [5.76, 8.793, 21.326], [1.956, 9.857, 18.16], [9.597, 0.046, 21.807], [7.012, 5.295, 22.91], [3.232, 8.795, 21.519], [0.468, 3.547, 23.278], [4.347, 7.047, 21.809], [5.719, 0.046, 23.282], [0.468, 0.046, 23.28], [7.151, 3.621, 19.423], [8.734, 0.248, 18.027], [5.436, 1.256, 12.427], [9.597, 7.046, 21.807], [0.69, 5.677, 15.849], [1.72, 8.883, 15.03], [9.058, 3.113, 11.441], [6.282, 2.012, 15.847], [5.608, 8.942, 14.801], [1.816, 7.601, 16.18], [3.183, 9.705, 15.253], [8.362, 10.277, 16.076], [2.489, 1.886, 16.548], [4.716, 5.33, 17.719], [0.598, 1.723, 15.843], [1.325, 8.081, 13.532], [2.516, 5.152, 16.586], [10.513, 3.856, 15.14], [8.774, 8.614, 15.666], [9.593, 6.98, 15.991], [0.558, 10.045, 15.44], [9.208, 0.1, 13.107], [4.441, 8.789, 17.656], [4.668, 7.017, 15.784], [2.086, 3.817, 18.881], [9.764, 7.733, 11.775]]}, "run_times": ["melt and quench of 2 cells with the learned potential PET-MAD, 64 runs (166 atoms): 2,128 to 5,548 s each on 4 vCPUs (AMD EPYC, Intel Xeon).", "r²SCAN relaxation, 127 runs (166 atoms): 118 to 1,987 s each on 16 vCPUs (AMD EPYC, Intel Xeon).", "HSE06 single point, 4 runs (166 atoms): 522 to 996 s each on 16 vCPUs (AMD EPYC, Intel Xeon)."]}